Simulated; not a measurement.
{"formula": "InGaAs2", "space_group": "R3m", "property": "quasiparticle band gap", "method": {"name": "G₀W₀ from HSE06, without phonons or spin–orbit coupling, but for the values that name the coupling", "program": "dft", "known_error": "In our tests on six crystals whose gaps in r²SCAN are too narrow to start from, G₀W₀ from HSE06 without spin–orbit coupling was 0.1 to 0.5 eV wider than the measured gap."}, "notes": ["For the gap with spin–orbit coupling, each band edge is moved as the coupling moves it in r²SCAN.", "The DFT code gives the quasiparticle levels, and our own scripts extrapolate them in plane waves and k-points and interpolate them onto a denser mesh of k-points."], "caution": "The crystal's structure or ground state is in some doubt; see the notes after the results.", "values": {"band_gap_eV": 0.7, "gap_type": "direct", "valence_top_at": "Γ", "conduction_bottom_at": "Γ", "least_direct_gap_eV": 0.7, "numerical_error_eV": 0.06, "quasiparticle_weight_at_valence_top": 0.76, "quasiparticle_weight_at_conduction_bottom": 0.78, "gap_between_the_same_states_in_HSE06_eV": 0.5, "gap_between_the_same_states_with_bare_exchange_eV": 4.8, "band_gap_with_spin_orbit_eV": 0.6, "least_direct_gap_with_spin_orbit_eV": 0.6}, "measured": ["Measured on Ga0.5In0.5As (alloy): band gap 0.8 eV (polycrystal, 100 K, direct, n = 5e16 to 2.5e18 cm-3, photoconductivity).", "Measured on Ga0.5In0.5As (alloy, F-43m): band gap 0.75 eV.", "Measured on Ga0.5In0.5As (alloy, F-43m): band gap 0.72 eV (polycrystal, 300 K, direct, n = 5e16 to 2.5e18 cm-3, photoconductivity).", "Measured on Ga0.5In0.5As (alloy, F-43m): band gap 0.81 eV."], "structure": {"cell": {"a": 4.147, "c": 20.384}, "sites": [["In", "3a", 0, 0, 0], ["Ga", "3a", 0, 0, 0.4995], ["As", "3a", 0, 0, 0.1291], ["As", "3a", 0, 0, 0.619]], "relaxed_in": "r²SCAN+rVV10", "starting_structure": "a calculated one from the Alexandria database"}, "ground_state": {"method": "r²SCAN+rVV10", "program": "dft", "energy_above_hull_meV_per_atom": 34, "band_gap_eV": 0.16, "magnetic_order": "none"}, "notes_on_the_results": {"notes": ["On 256 k-points, with the screening and the empty bands cut off at 100 eV, G₀W₀'s gap is an unconverged 0.73 eV. Extrapolating the mesh, from 108 and 256 points, changes that by +0.03 eV. Extrapolating the basis, by runs with harder PAW files and cutoffs of up to 400 eV on a coarser mesh, and by a remainder that is fitted to higher cutoffs in small cells, changes it by −0.07 eV. The numerical error is about ±0.06 eV, mostly from the basis.", "With the coupling, r²SCAN's least direct gap is 0.08 eV. Its bands are taken not to be inverted, since the states on the gap's two sides don't exchange their weights on the elements.", "The remaining notes are on the crystal's structure and ground state.", "Another structure of this formula, one from Alexandria in space group I-42d, lies 25 meV per atom below the crystal."]}, "run_times": {"this_property": ["G₀W₀@HSE06 quasiparticle energies with their ground state, 2 runs (4 atoms, 258 bands, 100 eV screening cutoff): 10 s (4 k-points) and 45 s (64 k-points) on 4 vCPUs (AMD EPYC).", "G₀W₀@HSE06 quasiparticle energies with their ground state, 5 runs (4 atoms): from 10 s (4 k-points, 999 bands, 260 eV screening cutoff) to 51 s (256 k-points, 258 bands, 100 eV screening cutoff) on 16 vCPUs (AMD EPYC), summing to 2.1 min.", "r²SCAN+rVV10 single point with band energies, 3 runs (4 atoms, 256 k-points): from 8 s (bands at 22 k-points) to 11 s (bands at 23 k-points) on 4 vCPUs (AMD EPYC), summing to 28 s.", "r²SCAN single point, 2 runs (4 atoms): 4 s (108 k-points) and 6 s (392 k-points) on 4 vCPUs (AMD EPYC).", "r²SCAN single point with band energies, 6 runs (4 atoms): from 5 s (256 k-points, bands at 12 k-points) to 13 s (256 k-points, bands at 150 k-points) on 4 vCPUs (AMD EPYC), summing to 46 s.", "r²SCAN+SOC single point with band energies (4 atoms, 196 k-points, with a search for the band edges over many further k-points): 7 s on 16 vCPUs (AMD EPYC).", "r²SCAN+SOC single point with band energies (4 atoms, 196 k-points, bands at 7 k-points): 16 s on 4 vCPUs (AMD EPYC).", "Together these used 46 vCPU-minutes."]}}